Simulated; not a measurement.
{"formula": "Fr2KMnF6", "space_group": "I4/mmm", "property": "electric field gradients and quadrupole couplings", "method": {"name": "r²SCAN+U (U = 1.7 eV on Mn)", "program": "dft", "known_error": "In our tests on 74 crystals, none a known magnet or with a U, 83 quadrupole couplings lay typically 10% from the measured ones, but small ones can be far off, and in four salts with nearly degenerate d orbitals Fe's Mössbauer splittings were mostly 1.6 to 3 times too large."}, "notes": ["The gradients are for atoms at rest. Vzz is the tensor's principal value of largest size. A coupling is the size of eQVzz/h, for the isotope's tabulated quadrupole moment Q (Stone, IAEA, INDC(NDS)-0833, 2021). A site's number counts its element's sites in the structure's order.", "We haven't compared a gradient at Fr with measurement, so the known error doesn't cover it.", "The gradients are those of the magnetic state, whose order, uneven filling of the orbitals or slight distortion can give a site a gradient or an asymmetry that the structure's symmetry forbids. Where it makes a site's atoms differ, the largest is given. An NQR line leaves out the hyperfine field of that order, which would split it.", "The values leave out spin–orbit coupling.", "The remaining notes are on the crystal's structure and ground state.", "Nearly all the compounds of Fr from which the hull is built are copies of like elements' compounds, so a missing competing phase is likelier than usual.", "In our tests on five chlorides and bromides, the gap in r²SCAN with a U was up to 1.5 eV too narrow. We have tested no fluoride, whose gap may be several eV too narrow.", "r²SCAN+U can choose the wrong magnetic order, or give one to a crystal that really has none."], "caution": "The crystal's structure or ground state is in some doubt; see the notes after the results.", "values": {"sites": {"Fr": {"Vzz_1e21_V_per_m2": 6.59, "asymmetry": 0.0}, "K": {"Vzz_1e21_V_per_m2": -1.4, "asymmetry": 0.0, "isotope": "39K", "quadrupole_coupling_size_MHz": 2.04, "highest_NQR_line_MHz": 1.02}, "Mn": {"Vzz_1e21_V_per_m2": -8.76, "asymmetry": 0.0, "Vzz_axis": "along c", "isotope": "55Mn", "quadrupole_coupling_size_MHz": 69.9, "highest_NQR_line_MHz": 21.0}, "F1": {"Vzz_1e21_V_per_m2": 3.9, "asymmetry": 0.0}, "F2": {"Vzz_1e21_V_per_m2": 9.47, "asymmetry": 0.04}}}, "structure": {"cell": {"a": 6.37, "c": 9.421}, "sites": [["Fr", "4d", 0, 0.5, 0.25], ["K", "2a", 0, 0, 0], ["Mn", "2b", 0, 0, 0.5], ["F", "4e", 0, 0, 0.2754], ["F", "8h", 0.2915, 0.2915, 0]], "relaxed_in": "r²SCAN+U (U = 1.7 eV on Mn)", "starting_structure": "a guess, made by putting other elements into another crystal's structure, with its cell estimated from like compounds, by learned potentials and a fit to DFT's volumes"}, "ground_state": {"method": "r²SCAN+U", "program": "dft", "energy_above_hull_meV_per_atom": 0, "magnetic_order": "ferromagnetic", "kind_of_order_is_decided_in_this_method": false}, "notes_on_the_results": {"notes": ["By Löwdin's projections, Mn's d orbitals hold 4.87 electrons, and dxy + dx²−y² − (dxz + dyz)/2 − dz² is −0.56, with z along the axis of Vzz. These counts move charge from anions to cations, so they compare only between sites with like neighbours, and to about 0.03 electron. A positive imbalance makes Vzz more positive, but uneven p orbitals, which aren't counted, often outweigh it.", "The remaining notes are on the crystal's structure and ground state.", "The magnetic order is undecided, since the lowest states are too close to rank with confidence.", "The electrons with a U may settle in several states, and this is the lowest that a search found in this cell."]}, "run_times": {"this_property": ["r²SCAN+U single point with electric field gradients (10 atoms, 200 k-points, spin-polarised): 41 s on 4 vCPUs (Intel Xeon).", "r²SCAN+U single point (10 atoms, 200 k-points, spin-polarised): 26 s on 4 vCPUs (AMD EPYC).", "Together these used 4.5 vCPU-minutes."]}}